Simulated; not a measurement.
{"series": "Ions by the loss of NH2 from MCl(NH2), in the gas", "what_changes": "the central atom, M", "about": "These values are gathered from the members' own records, and the series may have further members that aren't given here. A pair of members is compared in the methods that have both. The methods disagree on it if two put it in opposite orders, each by more than any stated margin, and it's otherwise too close to tell if one is within that margin. Signs are counted likewise. A percentage is null where the mean size is within the margin. Agreement between methods doesn't show that they're right.", "quantities": [{"quantity": "the threshold at 0 K of dissociative attachment, with the electron on what is lost, in eV", "methods_and_checks": ["A threshold is the least energy that an electron has to bring for the parts at rest, with no barrier or resonance calculated, and a negative one means that the step gives out energy. Single points in PySCF, in a triple-zeta basis with diffuse functions (quadruple zeta for CCSD(T)), on ωB97X-D3(BJ) structures, with a shared spin–orbit shift and, unless the value is vertical, zero-point energy. A member may never have been made. Each ion has the lowest form that any start reached. Other isomers weren't searched for, and may lie lower. Thresholds of attachment aren't checked against measurements."], "members": [{"member": "e⁻ + MgCl(NH2) → MgCl + NH2⁻", "ωB97M-V": 2.94, "PBE0-D3(BJ)": 2.79, "r²SCAN-D4": 2.77, "B2GP-PLYP-D3(BJ)": 2.84, "CCSD(T)": 2.87}, {"member": "e⁻ + TiCl(NH2) → TiCl + NH2⁻", "ωB97M-V": 3.36, "PBE0-D3(BJ)": 3.38, "r²SCAN-D4": 3.4, "B2GP-PLYP-D3(BJ)": 3.41, "CCSD(T)": 3.48}, {"member": "e⁻ + ZrCl(NH2) → ZrCl + NH2⁻", "note": "The singlet of ZrCl(NH2) lies too close to its triplet to be sure of its spin. The doublet of ZrCl lies too close to its quartet to be sure of its spin.", "ωB97M-V": 3.79, "PBE0-D3(BJ)": 3.8, "r²SCAN-D4": 3.74, "B2GP-PLYP-D3(BJ)": 3.89, "CCSD(T)": 3.86}, {"member": "e⁻ + HfCl(NH2) → HfCl + NH2⁻", "note": "In the reference determinant of B2GP-PLYP-D3(BJ), HfCl is a mixture of spins (⟨S²⟩ is 0.90, against 0.75 for a pure doublet), which makes B2GP-PLYP-D3(BJ) less sure.", "ωB97M-V": 3.87, "PBE0-D3(BJ)": 3.98, "r²SCAN-D4": 4.01, "B2GP-PLYP-D3(BJ)": 3.95, "CCSD(T)": 3.85}, {"member": "e⁻ + TaCl(NH2) → TaCl + NH2⁻", "note": "The methods disagree on the spin of TaCl(NH2): the quartet is lower in PBE0-D3(BJ) and r²SCAN-D4, by up to 0.13 eV. The relaxed TaCl(NH2) is taken as the doublet in every method. The methods disagree on the spin of TaCl: the quintet is lower in PBE0-D3(BJ) and r²SCAN-D4, by up to 0.22 eV. The relaxed TaCl is taken as the triplet in every method. Its own record has more doubts.", "ωB97M-V": 3.92, "PBE0-D3(BJ)": 4.11, "r²SCAN-D4": 4.26, "B2GP-PLYP-D3(BJ)": 4.03, "CCSD(T)": 3.84}, {"member": "e⁻ + MoCl(NH2) → MoCl + NH2⁻", "ωB97M-V": 2.69, "PBE0-D3(BJ)": 2.77, "r²SCAN-D4": 2.76, "B2GP-PLYP-D3(BJ)": 2.78, "CCSD(T)": 2.72}, {"member": "e⁻ + WCl(NH2) → WCl + NH2⁻", "note": "The triplet of WCl(NH2) lies too close to its quintet to be sure of its spin.", "ωB97M-V": 3.52, "PBE0-D3(BJ)": 3.58, "r²SCAN-D4": 3.55, "B2GP-PLYP-D3(BJ)": 3.61, "CCSD(T)": 3.46}, {"member": "e⁻ + RuCl(NH2) → RuCl + NH2⁻", "ωB97M-V": 2.24, "PBE0-D3(BJ)": 2.52, "r²SCAN-D4": 2.65, "B2GP-PLYP-D3(BJ)": 2.4, "CCSD(T)": 2.47}, {"member": "e⁻ + CoCl(NH2) → CoCl + NH2⁻", "note": "In r²SCAN-D4 and B2GP-PLYP-D3(BJ), CoCl(NH2) slid away from the electronic state that it started in. In the reference determinant of CCSD(T), CoCl is a mixture of spins (⟨S²⟩ is 2.62, against 2.00 for a pure triplet), which makes CCSD(T) and B2GP-PLYP-D3(BJ) less sure. Its own record has more doubts.", "ωB97M-V": 2.61, "PBE0-D3(BJ)": 2.84, "r²SCAN-D4": 2.87, "B2GP-PLYP-D3(BJ)": 3.1, "CCSD(T)": 2.89}, {"member": "e⁻ + RhCl(NH2) → RhCl + NH2⁻", "note": "The methods disagree on the spin of RhCl(NH2): the quartet is lower in PBE0-D3(BJ) and r²SCAN-D4, by up to 0.05 eV. The relaxed RhCl(NH2) is taken as the doublet in every method.", "ωB97M-V": 1.7, "PBE0-D3(BJ)": 1.89, "r²SCAN-D4": 2.06, "B2GP-PLYP-D3(BJ)": 1.8, "CCSD(T)": 1.84}, {"member": "e⁻ + IrCl(NH2) → IrCl + NH2⁻", "note": "The quartet of IrCl(NH2) lies too close to its doublet to be sure of its spin. In the reference determinant of CCSD(T), IrCl(NH2) is a mixture of spins (⟨S²⟩ is 0.91, against 0.75 for a pure doublet), which makes CCSD(T) and B2GP-PLYP-D3(BJ) less sure.", "ωB97M-V": 2.7, "PBE0-D3(BJ)": 2.92, "r²SCAN-D4": 3.05, "B2GP-PLYP-D3(BJ)": 2.77, "CCSD(T)": 2.83}, {"member": "e⁻ + NiCl(NH2) → NiCl + NH2⁻", "note": "In the reference determinant of B2GP-PLYP-D3(BJ), NiCl is a mixture of spins (⟨S²⟩ is 1.59, against 0.75 for a pure doublet), which makes B2GP-PLYP-D3(BJ) less sure. In ωB97M-V and B2GP-PLYP-D3(BJ), NiCl slid away from the electronic state that it started in.", "ωB97M-V": 2.37, "PBE0-D3(BJ)": 2.64, "r²SCAN-D4": 2.9, "B2GP-PLYP-D3(BJ)": 2.96, "CCSD(T)": 2.57}, {"member": "e⁻ + CuCl(NH2) → CuCl + NH2⁻", "note": "The double hybrid lies 0.75 eV outside the other functionals' range for this value. Either side may be wrong, as where one determinant describes a species badly.", "ωB97M-V": 1.6, "PBE0-D3(BJ)": 1.88, "r²SCAN-D4": 2.28, "B2GP-PLYP-D3(BJ)": 0.85, "CCSD(T)": 1.58}, {"member": "e⁻ + ZnCl(NH2) → ZnCl + NH2⁻", "ωB97M-V": 2.84, "PBE0-D3(BJ)": 2.82, "r²SCAN-D4": 2.8, "B2GP-PLYP-D3(BJ)": 2.81, "CCSD(T)": 2.91}, {"member": "e⁻ + BCl(NH2) → BCl + NH2⁻", "ωB97M-V": 3.31, "PBE0-D3(BJ)": 3.78, "r²SCAN-D4": 3.79, "B2GP-PLYP-D3(BJ)": 3.5, "CCSD(T)": 3.17}, {"member": "e⁻ + AlCl(NH2) → AlCl + NH2⁻", "ωB97M-V": 1.63, "PBE0-D3(BJ)": 1.98, "r²SCAN-D4": 2.12, "B2GP-PLYP-D3(BJ)": 1.85, "CCSD(T)": 1.74}, {"member": "e⁻ + GaCl(NH2) → GaCl + NH2⁻", "ωB97M-V": 0.62, "PBE0-D3(BJ)": 0.82, "r²SCAN-D4": 0.88, "B2GP-PLYP-D3(BJ)": 0.72, "CCSD(T)": 0.64}, {"member": "e⁻ + InCl(NH2) → InCl + NH2⁻", "ωB97M-V": 0.26, "PBE0-D3(BJ)": 0.39, "r²SCAN-D4": 0.44, "B2GP-PLYP-D3(BJ)": 0.2, "CCSD(T)": 0.16}, {"member": "e⁻ + SiCl(NH2) → SiCl + NH2⁻", "ωB97M-V": 3.9, "PBE0-D3(BJ)": 3.84, "r²SCAN-D4": 3.78, "B2GP-PLYP-D3(BJ)": 3.81, "CCSD(T)": 3.77}, {"member": "e⁻ + GeCl(NH2) → GeCl + NH2⁻", "ωB97M-V": 3.08, "PBE0-D3(BJ)": 3.14, "r²SCAN-D4": 3.11, "B2GP-PLYP-D3(BJ)": 3.12, "CCSD(T)": 3.06}, {"member": "e⁻ + SnCl(NH2) → SnCl + NH2⁻", "ωB97M-V": 2.58, "PBE0-D3(BJ)": 2.63, "r²SCAN-D4": 2.61, "B2GP-PLYP-D3(BJ)": 2.61, "CCSD(T)": 2.56}, {"member": "e⁻ + SeCl(NH2) → SeCl + NH2⁻", "ωB97M-V": 1.91, "PBE0-D3(BJ)": 2.04, "r²SCAN-D4": 1.96, "B2GP-PLYP-D3(BJ)": 1.9, "CCSD(T)": 1.87}, {"member": "e⁻ + TeCl(NH2) → TeCl + NH2⁻", "ωB97M-V": 1.66, "PBE0-D3(BJ)": 1.78, "r²SCAN-D4": 1.7, "B2GP-PLYP-D3(BJ)": 1.67, "CCSD(T)": 1.63}], "agreement": {"margin": 0.05, "all methods": {"on_each_member's_sign": {"agree": 23, "disagree": 0}, "on_each_pair's_order": {"agree": 214, "disagree": 21, "too_close_to_tell": 18}}, "PBE0-D3(BJ) against ωB97M-V": {"on_each_member's_sign": {"agree": 23, "disagree": 0}, "on_each_pair's_order": {"agree": 229, "disagree": 6, "too_close_to_tell": 18}, "mean_difference": 0.14, "mean_absolute_difference_as_percent_of_the_mean_size": 6.2, "mean_absolute_difference_in_changes_between_members_as_percent_of_their_mean_size": 14.0}, "r²SCAN-D4 against ωB97M-V": {"on_each_member's_sign": {"agree": 23, "disagree": 0}, "on_each_pair's_order": {"agree": 220, "disagree": 16, "too_close_to_tell": 17}, "mean_difference": 0.191, "mean_absolute_difference_as_percent_of_the_mean_size": 8.7, "mean_absolute_difference_in_changes_between_members_as_percent_of_their_mean_size": 22.9}, "B2GP-PLYP-D3(BJ) against ωB97M-V": {"on_each_member's_sign": {"agree": 23, "disagree": 0}, "on_each_pair's_order": {"agree": 228, "disagree": 10, "too_close_to_tell": 15}, "mean_difference": 0.0643, "mean_absolute_difference_as_percent_of_the_mean_size": 6.0, "mean_absolute_difference_in_changes_between_members_as_percent_of_their_mean_size": 19.5}, "CCSD(T) against ωB97M-V": {"on_each_member's_sign": {"agree": 23, "disagree": 0}, "on_each_pair's_order": {"agree": 231, "disagree": 3, "too_close_to_tell": 19}, "mean_difference": 0.0291, "mean_absolute_difference_as_percent_of_the_mean_size": 3.6, "mean_absolute_difference_in_changes_between_members_as_percent_of_their_mean_size": 11.4}}}, {"quantity": "the threshold at 0 K of dissociative ionisation, in eV", "methods_and_checks": ["A threshold is the least energy that an electron has to bring for the parts at rest, with no barrier or resonance calculated, and a negative one means that the step gives out energy. Single points in PySCF, in a triple-zeta basis with diffuse functions (quadruple zeta for CCSD(T)), on ωB97X-D3(BJ) structures, with a shared spin–orbit shift and, unless the value is vertical, zero-point energy. A member may never have been made. Each ion has the lowest form that any start reached. Other isomers weren't searched for, and may lie lower. The check that follows covers only the members that are marked as within it. On 16 measured thresholds of dissociative ionisation (of halomethanes, three hydrides and three carbonyls), ωB97M-V is off by a mean of 0.25 eV (2.1%), which passes the limit of 3% that was set beforehand, as do its trends."], "members": [{"member": "e⁻ + MgCl(NH2) → MgCl⁺ + NH2 + 2 e⁻", "ωB97M-V": 11.23, "PBE0-D3(BJ)": 11.16, "r²SCAN-D4": 11.09, "B2GP-PLYP-D3(BJ)": 11.24, "CCSD(T)": 11.29}, {"member": "e⁻ + TiCl(NH2) → TiCl⁺ + NH2 + 2 e⁻", "ωB97M-V": 10.94, "PBE0-D3(BJ)": 10.98, "r²SCAN-D4": 11.11, "B2GP-PLYP-D3(BJ)": 11.01, "CCSD(T)": 11.2}, {"member": "e⁻ + ZrCl(NH2) → ZrCl⁺ + NH2 + 2 e⁻", "note": "The singlet of ZrCl(NH2) lies too close to its triplet to be sure of its spin.", "ωB97M-V": 10.98, "PBE0-D3(BJ)": 10.97, "r²SCAN-D4": 10.94, "B2GP-PLYP-D3(BJ)": 11.0, "CCSD(T)": 11.06}, {"member": "e⁻ + HfCl(NH2) → HfCl⁺ + NH2 + 2 e⁻", "note": "In ωB97M-V, HfCl⁺ is a mixture of spins (⟨S²⟩ is 0.39, against 0.00 for a pure singlet), and no energy is corrected for that.", "ωB97M-V": 11.53, "PBE0-D3(BJ)": 11.44, "r²SCAN-D4": 11.37, "B2GP-PLYP-D3(BJ)": 11.57, "CCSD(T)": 11.65}, {"member": "e⁻ + TaCl(NH2) → TaCl⁺ + NH2 + 2 e⁻", "note": "The methods disagree on the spin of TaCl(NH2): the quartet is lower in PBE0-D3(BJ) and r²SCAN-D4, by up to 0.13 eV. The relaxed TaCl(NH2) is taken as the doublet in every method. In ωB97M-V, TaCl(NH2) is a mixture of spins (⟨S²⟩ is 0.95, against 0.75 for a pure doublet), and no energy is corrected for that.", "ωB97M-V": 12.2, "PBE0-D3(BJ)": 11.92, "r²SCAN-D4": 11.96, "B2GP-PLYP-D3(BJ)": 12.09, "CCSD(T)": 12.11}, {"member": "e⁻ + MoCl(NH2) → MoCl⁺ + NH2 + 2 e⁻", "ωB97M-V": 11.35, "PBE0-D3(BJ)": 11.45, "r²SCAN-D4": 11.6, "B2GP-PLYP-D3(BJ)": 11.46, "CCSD(T)": 11.59}, {"member": "e⁻ + WCl(NH2) → WCl⁺ + NH2 + 2 e⁻", "note": "The triplet of WCl(NH2) lies too close to its quintet to be sure of its spin.", "ωB97M-V": 12.1, "PBE0-D3(BJ)": 12.09, "r²SCAN-D4": 12.06, "B2GP-PLYP-D3(BJ)": 12.1, "CCSD(T)": 12.09}, {"member": "e⁻ + RuCl(NH2) → RuCl⁺ + NH2 + 2 e⁻", "ωB97M-V": 11.21, "PBE0-D3(BJ)": 11.21, "r²SCAN-D4": 11.24, "B2GP-PLYP-D3(BJ)": 11.23, "CCSD(T)": 11.31}, {"member": "e⁻ + CoCl(NH2) → CoCl⁺ + NH2 + 2 e⁻", "note": "In r²SCAN-D4 and B2GP-PLYP-D3(BJ), CoCl(NH2) slid away from the electronic state that it started in.", "ωB97M-V": 12.02, "PBE0-D3(BJ)": 11.97, "r²SCAN-D4": 12.1, "B2GP-PLYP-D3(BJ)": 12.01, "CCSD(T)": 12.16}, {"member": "e⁻ + RhCl(NH2) → RhCl⁺ + NH2 + 2 e⁻", "note": "The methods disagree on the spin of RhCl(NH2): the quartet is lower in PBE0-D3(BJ) and r²SCAN-D4, by up to 0.05 eV. The relaxed RhCl(NH2) is taken as the doublet in every method.", "ωB97M-V": 11.39, "PBE0-D3(BJ)": 11.34, "r²SCAN-D4": 11.37, "B2GP-PLYP-D3(BJ)": 11.49, "CCSD(T)": 11.51}, {"member": "e⁻ + IrCl(NH2) → IrCl⁺ + NH2 + 2 e⁻", "note": "The quartet of IrCl(NH2) lies too close to its doublet to be sure of its spin. In the reference determinant of CCSD(T), IrCl(NH2) is a mixture of spins (⟨S²⟩ is 0.91, against 0.75 for a pure doublet), which makes CCSD(T) and B2GP-PLYP-D3(BJ) less sure.", "ωB97M-V": 12.39, "PBE0-D3(BJ)": 12.43, "r²SCAN-D4": 12.63, "B2GP-PLYP-D3(BJ)": 12.51, "CCSD(T)": 12.58}, {"member": "e⁻ + NiCl(NH2) → NiCl⁺ + NH2 + 2 e⁻", "ωB97M-V": 12.26, "PBE0-D3(BJ)": 12.23, "r²SCAN-D4": 12.26, "B2GP-PLYP-D3(BJ)": 12.31, "CCSD(T)": 12.46}, {"member": "e⁻ + CuCl(NH2) → CuCl⁺ + NH2 + 2 e⁻", "note": "The double hybrid lies 0.70 eV outside the other functionals' range for this value. Either side may be wrong, as where one determinant describes a species badly.", "ωB97M-V": 12.32, "PBE0-D3(BJ)": 12.37, "r²SCAN-D4": 12.64, "B2GP-PLYP-D3(BJ)": 11.62, "CCSD(T)": 12.44}, {"member": "e⁻ + ZnCl(NH2) → ZnCl⁺ + NH2 + 2 e⁻", "ωB97M-V": 12.39, "PBE0-D3(BJ)": 12.33, "r²SCAN-D4": 12.46, "B2GP-PLYP-D3(BJ)": 12.38, "CCSD(T)": 12.5}, {"member": "e⁻ + BCl(NH2) → BCl⁺ + NH2 + 2 e⁻", "ωB97M-V": 13.92, "PBE0-D3(BJ)": 14.02, "r²SCAN-D4": 13.87, "B2GP-PLYP-D3(BJ)": 13.88, "CCSD(T)": 13.89}, {"member": "e⁻ + AlCl(NH2) → AlCl⁺ + NH2 + 2 e⁻", "ωB97M-V": 11.58, "PBE0-D3(BJ)": 11.65, "r²SCAN-D4": 11.62, "B2GP-PLYP-D3(BJ)": 11.63, "CCSD(T)": 11.71}, {"member": "e⁻ + GaCl(NH2) → GaCl⁺ + NH2 + 2 e⁻", "ωB97M-V": 11.22, "PBE0-D3(BJ)": 11.18, "r²SCAN-D4": 11.24, "B2GP-PLYP-D3(BJ)": 11.21, "CCSD(T)": 11.3}, {"member": "e⁻ + SiCl(NH2) → SiCl⁺ + NH2 + 2 e⁻", "ωB97M-V": 11.69, "PBE0-D3(BJ)": 11.82, "r²SCAN-D4": 11.8, "B2GP-PLYP-D3(BJ)": 11.73, "CCSD(T)": 11.79}, {"member": "e⁻ + GeCl(NH2) → GeCl⁺ + NH2 + 2 e⁻", "ωB97M-V": 11.06, "PBE0-D3(BJ)": 11.1, "r²SCAN-D4": 11.12, "B2GP-PLYP-D3(BJ)": 11.1, "CCSD(T)": 11.16}, {"member": "e⁻ + SnCl(NH2) → SnCl⁺ + NH2 + 2 e⁻", "ωB97M-V": 10.4, "PBE0-D3(BJ)": 10.36, "r²SCAN-D4": 10.39, "B2GP-PLYP-D3(BJ)": 10.38, "CCSD(T)": 10.44}, {"member": "e⁻ + SeCl(NH2) → SeCl⁺ + NH2 + 2 e⁻", "ωB97M-V": 11.91, "PBE0-D3(BJ)": 11.86, "r²SCAN-D4": 11.73, "B2GP-PLYP-D3(BJ)": 11.82, "CCSD(T)": 11.92}, {"member": "e⁻ + TeCl(NH2) → TeCl⁺ + NH2 + 2 e⁻", "ωB97M-V": 11.22, "PBE0-D3(BJ)": 11.16, "r²SCAN-D4": 11.01, "B2GP-PLYP-D3(BJ)": 11.13, "CCSD(T)": 11.2}], "agreement": {"margin": 0.05, "all methods": {"on_each_member's_sign": {"agree": 22, "disagree": 0}, "on_each_pair's_order": {"agree": 198, "disagree": 14, "too_close_to_tell": 19}}, "PBE0-D3(BJ) against ωB97M-V": {"on_each_member's_sign": {"agree": 22, "disagree": 0}, "on_each_pair's_order": {"agree": 216, "disagree": 1, "too_close_to_tell": 14}, "mean_difference": -0.0123, "mean_absolute_difference_as_percent_of_the_mean_size": 0.5, "mean_absolute_difference_in_changes_between_members_as_percent_of_their_mean_size": 11.4}, "r²SCAN-D4 against ωB97M-V": {"on_each_member's_sign": {"agree": 22, "disagree": 0}, "on_each_pair's_order": {"agree": 207, "disagree": 7, "too_close_to_tell": 17}, "mean_difference": 0.0136, "mean_absolute_difference_as_percent_of_the_mean_size": 1.0, "mean_absolute_difference_in_changes_between_members_as_percent_of_their_mean_size": 21.2}, "B2GP-PLYP-D3(BJ) against ωB97M-V": {"on_each_member's_sign": {"agree": 22, "disagree": 0}, "on_each_pair's_order": {"agree": 211, "disagree": 6, "too_close_to_tell": 14}, "mean_difference": -0.0186, "mean_absolute_difference_as_percent_of_the_mean_size": 0.7, "mean_absolute_difference_in_changes_between_members_as_percent_of_their_mean_size": 16.2}, "CCSD(T) against ωB97M-V": {"on_each_member's_sign": {"agree": 22, "disagree": 0}, "on_each_pair's_order": {"agree": 213, "disagree": 1, "too_close_to_tell": 17}, "mean_difference": 0.0932, "mean_absolute_difference_as_percent_of_the_mean_size": 0.9, "mean_absolute_difference_in_changes_between_members_as_percent_of_their_mean_size": 12.3}}}, {"quantity": "the threshold at 0 K of dissociative attachment, with the electron on what remains, in eV", "methods_and_checks": ["A threshold is the least energy that an electron has to bring for the parts at rest, with no barrier or resonance calculated, and a negative one means that the step gives out energy. Single points in PySCF, in a triple-zeta basis with diffuse functions (quadruple zeta for CCSD(T)), on ωB97X-D3(BJ) structures, with a shared spin–orbit shift and, unless the value is vertical, zero-point energy. A member may never have been made. Each ion has the lowest form that any start reached. Other isomers weren't searched for, and may lie lower. Thresholds of attachment aren't checked against measurements."], "members": [{"member": "e⁻ + MgCl(NH2) → MgCl⁻ + NH2", "ωB97M-V": 1.99, "PBE0-D3(BJ)": 1.83, "r²SCAN-D4": 1.92, "B2GP-PLYP-D3(BJ)": 2.0, "CCSD(T)": 2.0}, {"member": "e⁻ + TiCl(NH2) → TiCl⁻ + NH2", "ωB97M-V": 2.86, "PBE0-D3(BJ)": 2.95, "r²SCAN-D4": 3.05, "B2GP-PLYP-D3(BJ)": 2.92, "CCSD(T)": 2.91}, {"member": "e⁻ + ZrCl(NH2) → ZrCl⁻ + NH2", "note": "The singlet of ZrCl(NH2) lies too close to its triplet to be sure of its spin. In the reference determinant of B2GP-PLYP-D3(BJ), ZrCl⁻ is a mixture of spins (⟨S²⟩ is 2.22, against 2.00 for a pure triplet), which makes B2GP-PLYP-D3(BJ) less sure.", "ωB97M-V": 3.33, "PBE0-D3(BJ)": 3.4, "r²SCAN-D4": 3.37, "B2GP-PLYP-D3(BJ)": 3.46, "CCSD(T)": 3.29}, {"member": "e⁻ + HfCl(NH2) → HfCl⁻ + NH2", "ωB97M-V": 4.22, "PBE0-D3(BJ)": 4.01, "r²SCAN-D4": 3.95, "B2GP-PLYP-D3(BJ)": 4.24, "CCSD(T)": 4.19}, {"member": "e⁻ + TaCl(NH2) → TaCl⁻ + NH2", "note": "The methods disagree on the spin of TaCl(NH2): the quartet is lower in PBE0-D3(BJ) and r²SCAN-D4, by up to 0.13 eV. The relaxed TaCl(NH2) is taken as the doublet in every method. In ωB97M-V, TaCl(NH2) is a mixture of spins (⟨S²⟩ is 0.95, against 0.75 for a pure doublet), and no energy is corrected for that.", "ωB97M-V": 3.47, "PBE0-D3(BJ)": 3.43, "r²SCAN-D4": 3.53, "B2GP-PLYP-D3(BJ)": 3.51, "CCSD(T)": 3.41}, {"member": "e⁻ + MoCl(NH2) → MoCl⁻ + NH2", "note": "The quintet of MoCl⁻ lies too close to its septet to be sure of its spin.", "ωB97M-V": 2.24, "PBE0-D3(BJ)": 2.17, "r²SCAN-D4": 2.11, "B2GP-PLYP-D3(BJ)": 2.35, "CCSD(T)": 2.22}, {"member": "e⁻ + WCl(NH2) → WCl⁻ + NH2", "note": "The triplet of WCl(NH2) lies too close to its quintet to be sure of its spin.", "ωB97M-V": 2.51, "PBE0-D3(BJ)": 2.77, "r²SCAN-D4": 2.8, "B2GP-PLYP-D3(BJ)": 2.71, "CCSD(T)": 2.51}, {"member": "e⁻ + RuCl(NH2) → RuCl⁻ + NH2", "ωB97M-V": 1.67, "PBE0-D3(BJ)": 1.73, "r²SCAN-D4": 1.68, "B2GP-PLYP-D3(BJ)": 1.65, "CCSD(T)": 1.62}, {"member": "e⁻ + CoCl(NH2) → CoCl⁻ + NH2", "note": "In r²SCAN-D4 and B2GP-PLYP-D3(BJ), CoCl(NH2) slid away from the electronic state that it started in.", "ωB97M-V": 1.92, "PBE0-D3(BJ)": 1.92, "r²SCAN-D4": 1.84, "B2GP-PLYP-D3(BJ)": 2.05, "CCSD(T)": 2.03}, {"member": "e⁻ + RhCl(NH2) → RhCl⁻ + NH2", "note": "The methods disagree on the spin of RhCl(NH2): the quartet is lower in PBE0-D3(BJ) and r²SCAN-D4, by up to 0.05 eV. The relaxed RhCl(NH2) is taken as the doublet in every method. In ωB97M-V, RhCl⁻ is a mixture of spins (⟨S²⟩ is 1.00, against 0.75 for a pure doublet), and no energy is corrected for that.", "ωB97M-V": 0.86, "PBE0-D3(BJ)": 0.93, "r²SCAN-D4": 0.95, "B2GP-PLYP-D3(BJ)": 1.04, "CCSD(T)": 0.98}, {"member": "e⁻ + IrCl(NH2) → IrCl⁻ + NH2", "note": "The quartet of IrCl(NH2) lies too close to its doublet to be sure of its spin. In the reference determinant of CCSD(T), IrCl(NH2) is a mixture of spins (⟨S²⟩ is 0.91, against 0.75 for a pure doublet), which makes CCSD(T) and B2GP-PLYP-D3(BJ) less sure. Its own record has more doubts.", "ωB97M-V": 1.61, "PBE0-D3(BJ)": 1.62, "r²SCAN-D4": 1.64, "B2GP-PLYP-D3(BJ)": 1.55, "CCSD(T)": 1.56}, {"member": "e⁻ + NiCl(NH2) → NiCl⁻ + NH2", "note": "The methods disagree on the spin of NiCl⁻: the singlet is lower in B2GP-PLYP-D3(BJ), by up to 0.49 eV. The relaxed NiCl⁻ is taken as the triplet in every method.", "ωB97M-V": 1.7, "PBE0-D3(BJ)": 1.74, "r²SCAN-D4": 1.8, "B2GP-PLYP-D3(BJ)": 1.93, "CCSD(T)": 1.89}, {"member": "e⁻ + CuCl(NH2) → CuCl⁻ + NH2", "note": "The double hybrid lies 0.82 eV outside the other functionals' range for this value. Either side may be wrong, as where one determinant describes a species badly.", "ωB97M-V": 1.0, "PBE0-D3(BJ)": 1.03, "r²SCAN-D4": 1.25, "B2GP-PLYP-D3(BJ)": 0.17, "CCSD(T)": 0.97}, {"member": "e⁻ + ZnCl(NH2) → ZnCl⁻ + NH2", "ωB97M-V": 1.35, "PBE0-D3(BJ)": 1.3, "r²SCAN-D4": 1.28, "B2GP-PLYP-D3(BJ)": 1.36, "CCSD(T)": 1.48}, {"member": "e⁻ + BCl(NH2) → BCl⁻ + NH2", "ωB97M-V": 4.11, "PBE0-D3(BJ)": 4.2, "r²SCAN-D4": 4.12, "B2GP-PLYP-D3(BJ)": 4.21, "CCSD(T)": 4.02}, {"member": "e⁻ + AlCl(NH2) → AlCl⁻ + NH2", "ωB97M-V": 2.29, "PBE0-D3(BJ)": 2.25, "r²SCAN-D4": 2.33, "B2GP-PLYP-D3(BJ)": 2.4, "CCSD(T)": 2.32}, {"member": "e⁻ + GaCl(NH2) → GaCl⁻ + NH2", "ωB97M-V": 1.14, "PBE0-D3(BJ)": 1.09, "r²SCAN-D4": 1.09, "B2GP-PLYP-D3(BJ)": 1.21, "CCSD(T)": 1.17}, {"member": "e⁻ + SiCl(NH2) → SiCl⁻ + NH2", "ωB97M-V": 3.46, "PBE0-D3(BJ)": 3.07, "r²SCAN-D4": 2.95, "B2GP-PLYP-D3(BJ)": 3.29, "CCSD(T)": 3.26}, {"member": "e⁻ + GeCl(NH2) → GeCl⁻ + NH2", "ωB97M-V": 2.53, "PBE0-D3(BJ)": 2.35, "r²SCAN-D4": 2.25, "B2GP-PLYP-D3(BJ)": 2.52, "CCSD(T)": 2.49}, {"member": "e⁻ + SnCl(NH2) → SnCl⁻ + NH2", "ωB97M-V": 1.94, "PBE0-D3(BJ)": 1.79, "r²SCAN-D4": 1.7, "B2GP-PLYP-D3(BJ)": 1.95, "CCSD(T)": 1.91}, {"member": "e⁻ + SeCl(NH2) → SeCl⁻ + NH2", "ωB97M-V": 0.19, "PBE0-D3(BJ)": 0.25, "r²SCAN-D4": 0.16, "B2GP-PLYP-D3(BJ)": 0.17, "CCSD(T)": 0.15}, {"member": "e⁻ + TeCl(NH2) → TeCl⁻ + NH2", "ωB97M-V": 0.03, "PBE0-D3(BJ)": 0.06, "r²SCAN-D4": -0.01, "B2GP-PLYP-D3(BJ)": 0.05, "CCSD(T)": 0.03}], "agreement": {"margin": 0.05, "all methods": {"on_each_member's_sign": {"agree": 21, "disagree": 0, "too_close_to_tell": 1}, "on_each_pair's_order": {"agree": 211, "disagree": 8, "too_close_to_tell": 12}}, "PBE0-D3(BJ) against ωB97M-V": {"on_each_member's_sign": {"agree": 21, "disagree": 0, "too_close_to_tell": 1}, "on_each_pair's_order": {"agree": 220, "disagree": 3, "too_close_to_tell": 8}, "mean_difference": -0.0241, "mean_absolute_difference_as_percent_of_the_mean_size": 4.6, "mean_absolute_difference_in_changes_between_members_as_percent_of_their_mean_size": 11.0}, "r²SCAN-D4 against ωB97M-V": {"on_each_member's_sign": {"agree": 21, "disagree": 0, "too_close_to_tell": 1}, "on_each_pair's_order": {"agree": 215, "disagree": 6, "too_close_to_tell": 10}, "mean_difference": -0.03, "mean_absolute_difference_as_percent_of_the_mean_size": 6.2, "mean_absolute_difference_in_changes_between_members_as_percent_of_their_mean_size": 15.2}, "B2GP-PLYP-D3(BJ) against ωB97M-V": {"on_each_member's_sign": {"agree": 21, "disagree": 0, "too_close_to_tell": 1}, "on_each_pair's_order": {"agree": 218, "disagree": 2, "too_close_to_tell": 11}, "mean_difference": 0.0145, "mean_absolute_difference_as_percent_of_the_mean_size": 5.5, "mean_absolute_difference_in_changes_between_members_as_percent_of_their_mean_size": 13.3}, "CCSD(T) against ωB97M-V": {"on_each_member's_sign": {"agree": 21, "disagree": 0, "too_close_to_tell": 1}, "on_each_pair's_order": {"agree": 221, "disagree": 0, "too_close_to_tell": 10}, "mean_difference": -0.000455, "mean_absolute_difference_as_percent_of_the_mean_size": 2.9, "mean_absolute_difference_in_changes_between_members_as_percent_of_their_mean_size": 6.9}}}]}